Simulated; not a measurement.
{"formula": "MgTi14O25", "space_group": "C2/c", "property": "relaxed structure and formation energy", "method": {"name": "r²SCAN+U (U = 1.4 eV on Ti)", "program": "dft", "known_error": "On oxides and halides with a U in our tests, it missed measured formation enthalpies by 0.03 eV per atom and volumes by 1% on average. Its competing phases and elements may have used any of our builds. Put on one zero, their energies agreed within 0.13 meV per atom in nine of ten, but about one magnetic run in fifty ended in another state."}, "notes": ["DFT took every step of the relaxation. No distortion of lower symmetry was looked for, except any that an order of spins or orbitals brings, so the crystal may be unstable against one.", "The hull is built from a list of measured and predicted phases of these elements, in the same method. Most of those were relaxed by a learned potential and then loosely by DFT, which in a few left the potential's cell as it was.", "The energies of the metals with a U, and of O₂, F₂ and Cl₂, each have a shift that is fitted to measured formation enthalpies.", "A label such as Ti1 counts that element's sites, in the structure's order.", "The formation energy is relative to hcp Mg, Ti's fitted energy and O₂'s fitted energy.", "The relaxed crystal is itself among the listed phases, one from the Materials Project.", "In our tests on six oxides and oxyhalides of Ti or V with one d electron, the gap in r²SCAN with a U was 0.1 to 0.7 eV too narrow in three, but about 0.8 too wide in the three whose measured gaps are only 0.1 to 0.2 eV.", "r²SCAN+U can choose the wrong magnetic order, or give one to a crystal that really has none.", "A U can give moments to a compound with one d electron that really has none, as it does the metal SrVO₃, and VO₂, whose ions really pair."], "caution": "Some of these results are doubtful; see the notes after them.", "values": {"formation_energy_eV_per_atom": -3.23, "energy_above_hull_meV_per_atom": 3, "density_g_per_cm3": 3.87, "volume_Å3_per_atom": 11.75, "magnetic_order": "antiferromagnetic", "kind_of_order_is_decided_in_this_method": false, "net_moment_μB_per_formula_unit": 0.0, "dimensions_of_bonding": 3, "is_polar": false, "nearest_neighbours_Å": {"Ti–O": 1.81, "Mg–O": 2.01}, "neighbours": {"Mg": "6 O (2 at 2.01, 2 at 2.05 and 2 at 2.23 Å)", "Ti1, Ti3 and Ti6": "6 O at 1.87 to 2.26 Å", "Ti2, Ti4 and Ti5": "6 O at 1.81 to 2.23 Å", "Ti7": "6 O at 1.91 to 2.15 Å", "O1, O2, O7, O10, O11 and O12": "4 Ti at 1.92 to 2.26 Å", "O3, O8 and O13": "3 Ti at 1.86 to 2.03 Å", "O4": "2 Ti at 1.83 and 1.95 Å and 1 Mg at 2.01 Å", "O5": "3 Ti (1 at 1.95, 1 at 1.97 and 1 at 2.08 Å) and 1 Mg at 2.23 Å", "O6": "3 Ti (1 at 1.97, 1 at 2.02 and 1 at 2.18 Å) and 1 Mg at 2.05 Å", "O9": "3 Ti (1 at 1.81 and 2 at 2.05 Å)"}, "shortest_distances_of_other_pairs_Å": {"Ti–Ti": 2.94, "Mg–Ti": 3.13}, "lowest_mixture_of_other_formulas": [{"formula": "MgTi11O20", "space_group": "Cm", "share_of_atoms": 0.8, "formation_energy_eV_per_atom": -3.236, "structure_is_from": "the Materials Project"}, {"formula": "Ti3O5", "space_group": "Cmc2_1", "share_of_atoms": 0.2, "formation_energy_eV_per_atom": -3.22, "structure_is_from": "our own calculations"}], "energy_above_that_mixture_meV_per_atom": 3}, "structure": {"cell": {"a": 19.001, "b": 9.856, "c": 12.589, "beta": 127.11}, "sites": [["Mg", "4e", 0, 0.1901, 0.25], ["Ti", "8f", 0.0238, 0.3626, 0.0614], ["Ti", "8f", 0.0765, 0.1348, 0.9388], ["Ti", "8f", 0.0972, 0.3061, 0.7444], ["Ti", "8f", 0.1252, 0.1358, 0.5624], ["Ti", "8f", 0.1712, 0.3649, 0.4317], ["Ti", "8f", 0.2, 0.1946, 0.2544], ["Ti", "8f", 0.2252, 0.3638, 0.0644], ["O", "4e", 0, 0.7804, 0.25], ["O", "8f", 0.0283, 0.1767, 0.5708], ["O", "8f", 0.0469, 0.4485, 0.6219], ["O", "8f", 0.0578, 0.0443, 0.39], ["O", "8f", 0.0767, 0.3068, 0.4403], ["O", "8f", 0.1028, 0.2706, 0.2586], ["O", "8f", 0.1255, 0.3032, 0.0701], ["O", "8f", 0.1485, 0.0449, 0.1173], ["O", "8f", 0.1507, 0.4586, 0.8828], ["O", "8f", 0.1702, 0.192, 0.9323], ["O", "8f", 0.1989, 0.2256, 0.7458], ["O", "8f", 0.2277, 0.1858, 0.5682], ["O", "8f", 0.2457, 0.4495, 0.6136]], "relaxed_in": "r²SCAN+U (U = 1.4 eV on Ti)", "before_relaxation": {"source": "a calculated one from the Materials Project", "space_group": "C2/c", "cell": {"a": 19.057, "b": 9.889, "c": 12.622, "beta": 127.16}, "sites": [["Mg", "4e", 0, 0.1961, 0.25], ["Ti", "8f", 0.0226, 0.3672, 0.0582], ["Ti", "8f", 0.077, 0.1313, 0.9427], ["Ti", "8f", 0.0995, 0.3051, 0.7475], ["Ti", "8f", 0.1242, 0.1368, 0.5604], ["Ti", "8f", 0.1743, 0.3639, 0.4371], ["Ti", "8f", 0.1992, 0.1962, 0.2502], ["Ti", "8f", 0.2242, 0.3668, 0.06], ["O", "4e", 0, 0.7675, 0.25], ["O", "8f", 0.0269, 0.1836, 0.5681], ["O", "8f", 0.0492, 0.4514, 0.6227], ["O", "8f", 0.0553, 0.0455, 0.3889], ["O", "8f", 0.0728, 0.3118, 0.4324], ["O", "8f", 0.1028, 0.271, 0.2495], ["O", "8f", 0.1268, 0.3168, 0.0669], ["O", "8f", 0.1491, 0.0483, 0.1235], ["O", "8f", 0.1526, 0.4501, 0.881], ["O", "8f", 0.1727, 0.1838, 0.9327], ["O", "8f", 0.2009, 0.2318, 0.7517], ["O", "8f", 0.2279, 0.186, 0.5702], ["O", "8f", 0.2496, 0.4508, 0.6229]]}}, "notes_on_the_results": {"notes": ["Through its 6 O, Mg shares edges with 6 Ti, and corners with 4 Ti. Through its 6 O, each Ti shares edges with 0 to 1 Mg and 5 to 6 Ti, and corners with 0 to 1 Mg and 3 to 4 Ti (Ti–O–Ti 127 to 157°).", "Started from a learned potential's guess instead, DFT ends with 4 of the 80 atoms over 0.15 Å from the places that are given, by up to 0.17 Å for O. That is 114 meV higher for all 80 atoms together.", "The Ti₃O₅ in the mixture lies 24 meV per atom below a measured form, which is in space group C2/m (COD 2310725).", "No other structure of this formula was found to lie lower.", "The magnetic order is undecided, since the lowest states are too close to rank with confidence.", "Occupations of the d shells' natural orbitals, out of 1 for each spin, with U = 1.4 eV on Ti: Ti1, majority 0.93, 0.23, 0.20, 0.14, 0.12 and minority 0.21, 0.20, 0.12, 0.10, 0.08; Ti2, majority 0.29, 0.27, 0.21, 0.19, 0.16 and minority 0.29, 0.27, 0.19, 0.15 × 2; Ti3, majority 0.91, 0.25, 0.18, 0.15, 0.14 and minority 0.22, 0.17, 0.13, 0.11, 0.07; Ti4, majority 0.29, 0.28, 0.23, 0.17, 0.15 and minority 0.30, 0.27, 0.17, 0.16, 0.15. Other sites are left out.", "The electrons with a U may settle in several states, and this is the lowest that a search found in this cell.", "Whether the band gap is direct is left open, since the calculated cell is nearly 5 copies of a smaller one, whose bands it folds together."]}, "run_times": {"relaxation_and_ground_state": ["The learned potential PET-MAD, first guess at the structure, which DFT may not use (80 atoms): 25 s on 4 vCPUs (Intel Xeon).", "r²SCAN+U single point, 8 runs (spin-polarised): from 70 s (80 atoms, 16 k-points) to 5.0 min (80 atoms, 48 k-points) on 16 vCPUs, summing to 24 min.", "r²SCAN+U single point, 4 runs (80 atoms, spin-polarised): from 2.3 min (16 k-points) to 4.7 min (8 k-points, light settings) on 4 vCPUs, summing to 13 min.", "r²SCAN+U single point, 5 runs (spin-polarised): from 6 s (80 atoms, 16 k-points) to 13 s (160 atoms, 24 k-points) on one H100 GPU, summing to 40 s.", "r²SCAN+U search for the lowest filling of the orbitals (80 atoms, 4 k-points, spin-polarised, light settings): 1.8 min on one H100 GPU.", "r²SCAN+U search for the lowest filling of the orbitals, 2 runs (80 atoms, 4 k-points, spin-polarised, light settings): 45 s to 13 min each on 16 vCPUs (AMD EPYC).", "r²SCAN+U search for the lowest filling of the orbitals (80 atoms, 4 k-points, spin-polarised, light settings): 3.7 min on 4 vCPUs (Intel Xeon 6975P-C).", "r²SCAN+U relaxation, 6 runs (spin-polarised): from 60 s (80 atoms, 24 k-points, 3 steps) to 9.9 min (160 atoms, 12 k-points, 12 steps) on 16 vCPUs (AMD EPYC), summing to 36 min.", "r²SCAN+U relaxation, 4 runs (spin-polarised): from 10 s (80 atoms, 24 k-points, 8 steps) to 24 s (160 atoms, 12 k-points, 11 steps) on one H100 GPU, summing to 68 s.", "r²SCAN+U single point, 109 runs: from 17 s (80 atoms, 24 k-points, light settings) to 8.5 min (80 atoms, 24 k-points, spin-polarised, light settings) on 16 vCPUs, summing to 4.7 h.", "r²SCAN+U single point (80 atoms, 24 k-points, spin-polarised, light settings): 4.3 min on 32 vCPUs (Intel Xeon).", "r²SCAN+U single point, 38 runs (spin-polarised, light settings): from 2.1 min (80 atoms, 24 k-points) to 18 min (160 atoms, 12 k-points) on 16 vCPUs, summing to 4.3 h.", "r²SCAN+U single point, 2 runs (spin-polarised, light settings): 9.5 min (80 atoms, 24 k-points) and 84 min (160 atoms, 12 k-points) on 32 vCPUs (Intel Xeon).", "r²SCAN+U single point, with its SCF unconverged (160 atoms, 12 k-points, spin-polarised, light settings): 31 min on 16 vCPUs (AMD EPYC).", "r²SCAN+U relaxation, 4 runs (spin-polarised): from 19 min (160 atoms, 24 k-points, 12 steps) to 27 min (80 atoms, 45 k-points, 15 steps) on 16 vCPUs (AMD EPYC), summing to 94 min.", "r²SCAN+U single point with band energies, 2 runs (80 atoms, 48 k-points, spin-polarised): 5.0 min (bands at 50 k-points) and 6.3 min (bands at 77 k-points) on 16 vCPUs (AMD EPYC).", "Together these used 254 vCPU-hours and 3.6 min of an H100."]}}